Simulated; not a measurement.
{"formula": "LaCo2Al", "space_group": "P6_3/mmc", "property": "relaxed structure and formation energy", "method": {"name": "r²SCAN", "program": "dft", "known_error": "On magnetic metals in our tests, it missed measured formation enthalpies by 0.08 eV per atom and volumes by 2% on average. Its competing phases and elements may have used any of our builds. Put on one zero, their energies agreed within 0.13 meV per atom in nine of ten, but about one magnetic run in fifty ended in another state."}, "notes": ["A learned potential took the relaxation's first steps, and DFT finished it. No distortion of lower symmetry was looked for, except any that an order of spins or orbitals brings, so the crystal may be unstable against one.", "The hull is built from a list of measured and predicted phases of these elements, in the same method. Most of those were relaxed by a learned potential and then loosely by DFT, which in a few left the potential's cell as it was.", "In our tests the cohesive energies of 22 transition metals missed by 0.4 eV per atom on average, and a compound carries its elements' errors in proportion.", "The states at the Fermi level are averaged over about 0.1 eV.", "The formation energy is relative to double hcp La, ferromagnetic fcc Co (lower in r²SCAN than its usual form) and fcc Al.", "Our list of phases has no other structure of this formula, so none was compared.", "r²SCAN puts the magnetic metals Cr, Fe and Co too low in energy beside many of their compounds, so one that has been made can seem unstable, most of all where that element is among its competing phases. In our tests, the formation energies of CoSb, Co₂P, Zr₂Co, HfCo₂, FeGe, FeSi and Cr₃Si lay about 0.1 to 0.2 eV per atom above measured ones, but those of Pt's alloys with Cr or Fe (CrPt₃, FePt, FePt₃ and Fe₃Pt) lay about as far below.", "r²SCAN can give a metal moments that are too large, or that the real one lacks, and can choose the wrong order."], "structure": {"cell": {"a": 4.215, "c": 10.293}, "sites": [["La", "2c", "1/3", "2/3", 0.25], ["Co", "4f", "1/3", "2/3", 0.5168], ["Al", "2a", 0, 0, 0]], "relaxed_in": "r²SCAN", "before_relaxation": {"source": "a calculated one from the Alexandria database", "space_group": "P6_3/mmc", "cell": {"a": 4.237, "c": 9.727}, "sites": [["La", "2c", "1/3", "2/3", 0.25], ["Co", "4f", "1/3", "2/3", 0.5232], ["Al", "2a", 0, 0, 0]]}}, "values": {"formation_energy_eV_per_atom": -0.217, "energy_above_hull_meV_per_atom": 87, "cohesive_energy_eV_per_atom": 4.46, "band_gap_eV": 0.0, "states_at_fermi_level_per_eV_per_atom": 0.59, "unenhanced_sommerfeld_coefficient_mJ_per_K2_per_mol_of_atoms": 1.4, "density_g_per_cm3": 5.95, "volume_Å3_per_atom": 19.8, "magnetic_order": "ferromagnetic", "kind_of_order_is_decided_in_this_method": true, "net_moment_μB_per_formula_unit": 3.01, "dimensions_of_bonding": 3, "is_polar": false, "nearest_neighbours_Å": {"Co–Al": 2.44, "La–Co": 2.75}, "neighbours": {"La": "8 Co (2 at 2.75 and 6 at 3.42 Å, the nearest two 180° apart) and 6 Al at 3.54 Å", "Co": "3 Al at 2.44 Å, 3 Co at 2.46 Å and 4 La (1 at 2.75 and 3 at 3.42 Å)", "Al": "6 Co at 2.44 Å and 6 La at 3.54 Å [distorted icosahedron]"}, "lowest_mixture_of_other_formulas": [{"formula": "CoAl", "space_group": "Pm-3m", "share_of_atoms": 0.5, "formation_energy_eV_per_atom": -0.537, "structure_is_from": "the Materials Project"}, {"formula": "LaCo", "space_group": "P6_3/mmc", "share_of_atoms": 0.5, "formation_energy_eV_per_atom": -0.07, "structure_is_from": "our own calculations"}], "energy_above_that_mixture_meV_per_atom": 87}, "run_times": {"relaxation_and_ground_state": ["The learned potential PET-OMat, first guess at the structure, which DFT may not use (8 atoms): 6 s on 4 vCPUs (AMD EPYC).", "r²SCAN single point, 6 runs (8 atoms): from 11 s (108 k-points, spin-polarised) to 36 s (864 k-points, spin-polarised) on 4 vCPUs (Intel Xeon), summing to 1.9 min.", "r²SCAN single point, 7 runs (16 atoms, spin-polarised): from 15 s (200 k-points, light settings) to 46 s (432 k-points) on 16 vCPUs (Intel Xeon), summing to 2.9 min.", "r²SCAN relaxation, 4 runs (spin-polarised): from 7 s (8 atoms, 324 k-points, 2 steps) to 64 s (16 atoms, 432 k-points, 6 steps) on 16 vCPUs, summing to 2.0 min.", "r²SCAN single point, 2 runs (8 atoms, 400 k-points, spin-polarised, light settings): 1.9 to 2.6 min each on 4 vCPUs (Intel Xeon).", "r²SCAN single point with band energies (8 atoms, 864 k-points, bands at 138 k-points, spin-polarised): 27 s on 16 vCPUs (Intel Xeon).", "Together these used 1.9 vCPU-hours."]}}